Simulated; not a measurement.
{"material": "amorphous Al₁O₁.₀₉N₀.₂₇ on GaAs", "family": "amorphous insulators on silicon, germanium and other cubic channels", "design": {"channel": "GaAs", "host": "Al", "guest": null, "share": 0.3, "nitrogen": 0.2}, "what": "one periodic stack of amorphous Al₁O₁.₀₉N₀.₂₇ and GaAs(001), with two interfaces", "formula": "Al69Ga48As40N21O84", "method": "A stack is periodic, with two abrupt interfaces on GaAs(001), and has no native oxide, interlayer, hydrogen or fixed charge. Both of the channel's faces end in Ga. The insulator has just enough extra anions to take the electrons of the faces' cut bonds. The insulator was melted and quenched between the faces by the learned potential PET-MAD, with every mass set to 25 u, under restraints that keep the channel whole, its back bonds free of anions, the anions apart and the film unpolarised. Then r²SCAN relaxed it for up to about eight steps at one k-point, with the channel's inner planes held, and lined up the two sides by the potentials at their atoms. The insulator's edges are medians over 6 cells of the glass alone, which PET-MAD quenched and r²SCAN relaxed. They are from PBE0 with 1/ε∞ of exact exchange, in one snapshot of PET-MAD's zero-point and 300 K vibrations. The channel's edges are HSE06's at r²SCAN's lattice, with the valence edge raised as spin–orbit coupling raises r²SCAN's. The code is our DFT code, but for the channel's lattice and spin–orbit shift and the glass's ε∞, which are VASP's.", "check_against_measurements": {"summary": "This method failed its check, against internal photoemission from one group on 12 channels and photoemission from seven groups on silicon. Between channels, a change in the insulator's conduction edge over the channel's valence edge was 0.68 eV off (root mean square), where 0.5 was allowed and predicting no change gives 0.70. A change of insulator was 0.69 eV off for electrons, against 0.64, and 0.87 for holes, against 0.92. Without silica, both were about twice as far off as predicting no change. Against internal photoemission, the conduction edges of insulators other than silica lay 0.5 eV too low on silicon, on average, and 0.5 eV too high on germanium. Barriers for holes were 0.7 eV too high on average, and Al₂O₃'s and HfO₂'s on silicon 0.9 to 2.3 eV too high. Nine of the alloy channels weren't compared, SiGe among them. The channel's gap, which the barrier for electrons subtracts, is unchecked, as are the density, the permittivity and the bonds.", "properties": {}}, "caveats": ["The potential feels no long-range field, and it sets where the ions near the interface end up, and so the interface's dipole. Melting eight pairs again in r²SCAN moved their mean barriers by up to 0.7 eV, and the standard errors leave that out.", "A stack has a gap if r²SCAN gives it over 0.3 eV at its one k-point. The others are averaged in, and the mean is unsound if they are the majority.", "By our own rule, a cell is partly crystallised if its cations' strongest Bragg peak is over half a perfect crystal's. Glassy ones have 0.15 to 0.4 of it, and some lie between.", "The hybrid's gaps of these glasses can miss those of real films by about 2 eV either way. Silica's is 9.9 eV against a measured 8.9 (Afanas'ev and Stesmans, 2000)."], "against_photoemission": "This very pair wasn't compared. In the check's Al₂O₃ on GaAs, the insulator's conduction edge over the channel's valence edge is 0.12 eV below one group's measured value, and the barrier for holes is 1.19 eV above what follows from that group's gap of the insulator. Nitrogen moves the valence edge, and this design may miss by another amount.", "this_stack": {"electron_barrier_ev": 1.816, "hole_barrier_ev": 2.881, "r2scan_gap_at_one_k_point_ev": 1.427}, "mean_of_all_stacks": {"electron_barrier_ev": 1.871, "hole_barrier_ev": 2.823, "percent_with_a_gap": 90.0}, "partly_crystallised": false, "strongest_bragg_peak_of_the_cations": 0.18, "mean_atom_of_the_channel_faces": {"bonds_to_insulator_anions": 2.0, "bonds_to_insulator_cations": 0.312, "bonds_along_the_face": 0.0, "share_with_under_four_bonds": 0.125}, "largest_force_left_ev_angstrom": 0.087, "quench_ps": 13.8, "structure_from_learned_potential": {"lattice_angstrom": [[11.336, 0.0, 0.0], [0.0, 11.336, 0.0], [0.0, 0.0, 32.361]], "sites_fractional": [["Ga", 0.0139, 0.0271, 0.435], ["Ga", 0.237, 0.2495, 0.4264], ["Ga", 0.0208, 0.5764, 0.4704], ["Ga", 0.1966, 0.7413, 0.4292], ["Ga", 0.5312, 0.0554, 0.4454], ["Ga", 0.7593, 0.2679, 0.439], ["Ga", 0.4263, 0.4637, 0.4427], ["Ga", 0.7854, 0.7877, 0.4198], ["As", 0.108, 0.3906, 0.3949], ["As", 0.3889, 0.1318, 0.3934], ["As", 0.122, 0.8942, 0.3881], ["As", 0.354, 0.6237, 0.3974], ["As", 0.6115, 0.3853, 0.3989], ["As", 0.8766, 0.1401, 0.3937], ["As", 0.6149, 0.8915, 0.3977], ["As", 0.8923, 0.6153, 0.3988], ["Ga", 0.0051, 0.2576, 0.3496], ["Ga", 0.2621, 0.0082, 0.3489], ["Ga", 0.9997, 0.7483, 0.3497], ["Ga", 0.241, 0.4929, 0.3497], ["Ga", 0.5082, 0.2572, 0.35], ["Ga", 0.7506, 0.0053, 0.3514], ["Ga", 0.4975, 0.752, 0.3529], ["Ga", 0.7485, 0.5006, 0.3534], ["As", 0.125, 0.125, 0.3065], ["As", 0.375, 0.375, 0.3065], ["As", 0.125, 0.625, 0.3065], ["As", 0.375, 0.875, 0.3065], ["As", 0.625, 0.125, 0.3065], ["As", 0.875, 0.375, 0.3065], ["As", 0.625, 0.625, 0.3065], ["As", 0.875, 0.875, 0.3065], ["Ga", 0.0, 0.0, 0.2627], ["Ga", 0.25, 0.25, 0.2627], ["Ga", 0.0, 0.5, 0.2627], ["Ga", 0.25, 0.75, 0.2627], ["Ga", 0.5, 0.0, 0.2627], ["Ga", 0.75, 0.25, 0.2627], ["Ga", 0.5, 0.5, 0.2627], ["Ga", 0.75, 0.75, 0.2627], ["As", 0.125, 0.375, 0.2189], ["As", 0.375, 0.125, 0.2189], ["As", 0.125, 0.875, 0.2189], ["As", 0.375, 0.625, 0.2189], ["As", 0.625, 0.375, 0.2189], ["As", 0.875, 0.125, 0.2189], ["As", 0.625, 0.875, 0.2189], ["As", 0.875, 0.625, 0.2189], ["Ga", 0.0, 0.25, 0.1752], ["Ga", 0.25, 0.0, 0.1752], ["Ga", 0.0, 0.75, 0.1752], ["Ga", 0.25, 0.5, 0.1752], ["Ga", 0.5, 0.25, 0.1752], ["Ga", 0.75, 0.0, 0.1752], ["Ga", 0.5, 0.75, 0.1752], ["Ga", 0.75, 0.5, 0.1752], ["As", 0.125, 0.125, 0.1314], ["As", 0.375, 0.375, 0.1314], ["As", 0.125, 0.625, 0.1314], ["As", 0.375, 0.875, 0.1314], ["As", 0.625, 0.125, 0.1314], ["As", 0.875, 0.375, 0.1314], ["As", 0.625, 0.625, 0.1314], ["As", 0.875, 0.875, 0.1314], ["Ga", 0.0053, 0.9981, 0.0889], ["Ga", 0.246, 0.2593, 0.0885], ["Ga", 0.997, 0.4975, 0.0838], ["Ga", 0.2559, 0.7453, 0.0868], ["Ga", 0.503, 0.0002, 0.0911], ["Ga", 0.7606, 0.246, 0.0843], ["Ga", 0.5044, 0.5018, 0.0835], ["Ga", 0.7554, 0.7408, 0.0882], ["As", 0.1338, 0.3834, 0.0387], ["As", 0.3779, 0.1291, 0.0526], ["As", 0.1382, 0.8815, 0.0469], ["As", 0.3845, 0.633, 0.0372], ["As", 0.6347, 0.3709, 0.0345], ["As", 0.8991, 0.1241, 0.0411], ["As", 0.6387, 0.8807, 0.0507], ["As", 0.8646, 0.6188, 0.0377], ["Ga", 0.0703, 0.2059, 0.9993], ["Ga", 0.2681, 0.0073, 0.0038], ["Ga", 0.0084, 0.7575, 0.0083], ["Ga", 0.2705, 0.4985, 0.9902], ["Ga", 0.4828, 0.2485, 0.0031], ["Ga", 0.778, 0.9796, 0.0054], ["Ga", 0.4952, 0.8032, 0.0038], ["Ga", 0.7305, 0.5034, 0.982], ["Al", 0.8955, 0.3391, 0.7627], ["Al", 0.6745, 0.2247, 0.5122], ["O", 0.6299, 0.702, 0.5041], ["O", 0.6006, 0.3027, 0.6928], ["Al", 0.7323, 0.8801, 0.6355], ["O", 0.0179, 0.8395, 0.7398], ["Al", 0.3323, 0.9373, 0.7872], ["N", 0.4461, 0.6699, 0.6905], ["N", 0.6279, 0.7502, 0.6226], ["O", 0.6131, 0.5214, 0.6389], ["O", 0.4021, 0.9475, 0.9036], ["Al", 0.3962, 0.5182, 0.7031], ["Al", 0.1626, 0.0746, 0.5036], ["Al", 0.1197, 0.8834, 0.8648], ["O", 0.2107, 0.7223, 0.7023], ["O", 0.4091, 0.9343, 0.986], ["O", 0.953, 0.677, 0.601], ["O", 0.9769, 0.6211, 0.6979], ["Al", 0.4848, 0.6805, 0.5225], ["O", 0.4547, 0.1524, 0.9535], ["O", 0.8402, 0.4607, 0.9365], ["O", 0.9826, 0.856, 0.8321], ["N", 0.0007, 0.2926, 0.8688], ["N", 0.8224, 0.0802, 0.8325], ["Al", 0.5278, 0.1807, 0.5726], ["N", 0.4837, 0.5711, 0.5674], ["N", 0.1496, 0.0722, 0.621], ["N", 0.3803, 0.8925, 0.6406], ["Al", 0.3948, 0.8127, 0.8736], ["O", 0.2035, 0.9512, 0.8189], ["N", 0.2471, 0.6582, 0.6157], ["Al", 0.4759, 0.5066, 0.793], ["O", 0.7261, 0.8178, 0.8377], ["Al", 0.3103, 0.2183, 0.9513], ["N", 0.8651, 0.943, 0.6063], ["O", 0.3439, 0.2799, 0.7434], ["Al", 0.223, 0.6235, 0.8332], ["Al", 0.9257, 0.8194, 0.5737], ["Al", 0.0879, 0.1864, 0.5825], ["O", 0.2092, 0.9973, 0.7349], ["Al", 0.7283, 0.203, 0.691], ["O", 0.7517, 0.5895, 0.5685], ["O", 0.5328, 0.8986, 0.712], ["Al", 0.5587, 0.3812, 0.646], ["Al", 0.268, 0.4308, 0.8966], ["O", 0.0029, 0.0675, 0.7768], ["Al", 0.6363, 0.7167, 0.9245], ["O", 0.5977, 0.7558, 0.7705], ["O", 0.3049, 0.3542, 0.467], ["Al", 0.0583, 0.9892, 0.733], ["O", 0.0067, 0.0494, 0.6849], ["Al", 0.3138, 0.04, 0.627], ["O", 0.6507, 0.156, 0.4625], ["O", 0.0287, 0.596, 0.8969], ["O", 0.1332, 0.6754, 0.7905], ["O", 0.916, 0.4134, 0.5709], ["O", 0.065, 0.4331, 0.4986], ["Al", 0.118, 0.0838, 0.8179], ["O", 0.8934, 0.8748, 0.4469], ["N", 0.1913, 0.1204, 0.9696], ["Al", 0.4514, 0.5615, 0.9206], ["Al", 0.46, 0.4324, 0.5355], ["Al", 0.5087, 0.8585, 0.6066], ["Al", 0.5086, 0.0081, 0.6729], ["O", 0.1687, 0.2298, 0.706], ["O", 0.0945, 0.0577, 0.873], ["N", 0.7999, 0.3104, 0.4934], ["O", 0.2342, 0.28, 0.9076], ["O", 0.4972, 0.695, 0.8927], ["Al", 0.2912, 0.1227, 0.7245], ["Al", 0.6153, 0.877, 0.8035], ["O", 0.6422, 0.0766, 0.6987], ["Al", 0.3614, 0.2244, 0.7998], ["O", 0.684, 0.0481, 0.9654], ["O", 0.4388, 0.364, 0.8116], ["Al", 0.4796, 0.7716, 0.7356], ["O", 0.3168, 0.6924, 0.5265], ["O", 0.1558, 0.1244, 0.451], ["Al", 0.7379, 0.0749, 0.9144], ["Al", 0.4057, 0.9692, 0.5348], ["Al", 0.7234, 0.4399, 0.8353], ["O", 0.2996, 0.4424, 0.5471], ["O", 0.3757, 0.0855, 0.773], ["O", 0.8001, 0.7143, 0.9221], ["O", 0.197, 0.4684, 0.8489], ["O", 0.3446, 0.7999, 0.7603], ["Al", 0.7428, 0.6674, 0.8146], ["Al", 0.0936, 0.1728, 0.664], ["O", 0.8765, 0.559, 0.4994], ["O", 0.4095, 0.0721, 0.5787], ["Al", 0.8448, 0.9278, 0.8477], ["O", 0.0327, 0.9867, 0.4923], ["N", 0.2833, 0.5557, 0.9341], ["Al", 0.6839, 0.9381, 0.7193], ["O", 0.2593, 0.5058, 0.73], ["O", 0.2029, 0.2207, 0.8151], ["O", 0.8344, 0.9522, 0.9025], ["O", 0.3499, 0.5997, 0.7993], ["Al", 0.0977, 0.19, 0.9046], ["N", 0.6406, 0.5369, 0.8006], ["N", 0.7972, 0.2111, 0.6406], ["O", 0.1081, 0.6805, 0.9743], ["O", 0.7745, 0.8653, 0.6863], ["Al", 0.8552, 0.2231, 0.8513], ["O", 0.5334, 0.2919, 0.5297], ["Al", 0.8356, 0.0835, 0.7776], ["Al", 0.5998, 0.6572, 0.6689], ["Al", 0.186, 0.3621, 0.7375], ["O", 0.5224, 0.2814, 0.6105], ["Al", 0.909, 0.4057, 0.516], ["Al", 0.4741, 0.033, 0.8638], ["O", 0.7095, 0.6124, 0.7041], ["O", 0.6032, 0.9773, 0.6267], ["O", 0.5823, 0.8336, 0.9534], ["O", 0.6454, 0.345, 0.8658], ["O", 0.4122, 0.4002, 0.6693], ["N", 0.1015, 0.7269, 0.4779], ["Al", 0.1078, 0.73, 0.6062], ["Al", 0.4996, 0.3201, 0.8603], ["O", 0.0497, 0.8299, 0.9123], ["O", 0.7931, 0.5658, 0.8578], ["O", 0.475, 0.5245, 0.4911], ["N", 0.1695, 0.2094, 0.5347], ["Al", 0.6162, 0.6095, 0.5935], ["O", 0.2594, 0.9448, 0.5157], ["O", 0.4343, 0.1785, 0.8501], ["Al", 0.8795, 0.5852, 0.9023], ["N", 0.0824, 0.8246, 0.5603], ["O", 0.8081, 0.4394, 0.7334], ["Al", 0.1988, 0.7961, 0.5241], ["O", 0.8937, 0.8704, 0.9832], ["O", 0.8048, 0.2139, 0.9054], ["O", 0.6003, 0.5752, 0.9481], ["Al", 0.0569, 0.7459, 0.6969], ["Al", 0.9761, 0.8409, 0.4918], ["O", 0.8655, 0.6795, 0.7844], ["Al", 0.6685, 0.5146, 0.7448], ["Al", 0.9026, 0.314, 0.617], ["Al", 0.805, 0.1075, 0.5954], ["O", 0.5987, 0.0431, 0.895], ["N", 0.2378, 0.7485, 0.8717], ["Al", 0.2052, 0.356, 0.5134], ["N", 0.4656, 0.9098, 0.8262], ["O", 0.4795, 0.0365, 0.4965], ["O", 0.0551, 0.2855, 0.629], ["N", 0.3887, 0.1221, 0.6769], ["O", 0.8232, 0.202, 0.7403], ["O", 0.4281, 0.4277, 0.8915], ["Al", 0.8775, 0.5444, 0.5973], ["O", 0.8232, 0.3362, 0.8126], ["N", 0.0541, 0.3673, 0.7713], ["Al", 0.0174, 0.9688, 0.6359], ["O", 0.01, 0.2496, 0.9481], ["O", 0.6793, 0.1368, 0.5591], ["O", 0.476, 0.8387, 0.5531], ["Al", 0.3166, 0.7459, 0.6593], ["O", 0.9329, 0.1767, 0.5753], ["Al", 0.5138, 0.9934, 0.9448], ["Al", 0.1001, 0.3516, 0.8261], ["Al", 0.443, 0.2671, 0.6971], ["Al", 0.9075, 0.3259, 0.9192], ["Al", 0.1403, 0.6832, 0.9208], ["Al", 0.9034, 0.8401, 0.9305], ["Al", 0.8529, 0.5408, 0.6929], ["Al", 0.768, 0.66, 0.5191], ["O", 0.0674, 0.8262, 0.6497], ["Al", 0.3199, 0.5895, 0.5721], ["O", 0.5108, 0.4874, 0.7394], ["O", 0.8604, 0.7876, 0.5253], ["O", 0.723, 0.9673, 0.7704], ["O", 0.8627, 0.4662, 0.6441], ["Al", 0.2518, 0.6651, 0.7528], ["O", 0.3594, 0.346, 0.9798], ["Al", 0.9939, 0.7568, 0.7873]]}, "structure_after_r2scan": {"lattice_angstrom": [[11.336, 0.0, 0.0], [0.0, 11.336, 0.0], [0.0, 0.0, 32.361]], "sites_fractional": [["Ga", 0.0037, 0.0184, 0.4357], ["Ga", 0.2298, 0.2409, 0.4271], ["Ga", 0.0108, 0.5664, 0.4697], ["Ga", 0.1876, 0.7358, 0.4292], ["Ga", 0.5224, 0.0487, 0.4457], ["Ga", 0.748, 0.2633, 0.4397], ["Ga", 0.4151, 0.455, 0.4423], ["Ga", 0.7771, 0.7837, 0.4209], ["As", 0.1049, 0.3865, 0.3956], ["As", 0.3841, 0.1293, 0.3934], ["As", 0.1174, 0.8919, 0.3882], ["As", 0.3487, 0.621, 0.3979], ["As", 0.6054, 0.3844, 0.399], ["As", 0.8704, 0.1379, 0.3947], ["As", 0.6108, 0.8893, 0.3973], ["As", 0.8853, 0.6143, 0.3987], ["Ga", 0.0004, 0.254, 0.3501], ["Ga", 0.2593, 0.0056, 0.3492], ["Ga", 0.9968, 0.7459, 0.35], ["Ga", 0.238, 0.4904, 0.3498], ["Ga", 0.5054, 0.2547, 0.3501], ["Ga", 0.7488, 0.0037, 0.3515], ["Ga", 0.4948, 0.7489, 0.3531], ["Ga", 0.7454, 0.4987, 0.3534], ["As", 0.125, 0.125, 0.3065], ["As", 0.375, 0.375, 0.3065], ["As", 0.125, 0.625, 0.3065], ["As", 0.375, 0.875, 0.3065], ["As", 0.625, 0.125, 0.3065], ["As", 0.875, 0.375, 0.3065], ["As", 0.625, 0.625, 0.3065], ["As", 0.875, 0.875, 0.3065], ["Ga", 0.0, 0.0, 0.2627], ["Ga", 0.25, 0.25, 0.2627], ["Ga", 0.0, 0.5, 0.2627], ["Ga", 0.25, 0.75, 0.2627], ["Ga", 0.5, 0.0, 0.2627], ["Ga", 0.75, 0.25, 0.2627], ["Ga", 0.5, 0.5, 0.2627], ["Ga", 0.75, 0.75, 0.2627], ["As", 0.125, 0.375, 0.2189], ["As", 0.375, 0.125, 0.2189], ["As", 0.125, 0.875, 0.2189], ["As", 0.375, 0.625, 0.2189], ["As", 0.625, 0.375, 0.2189], ["As", 0.875, 0.125, 0.2189], ["As", 0.625, 0.875, 0.2189], ["As", 0.875, 0.625, 0.2189], ["Ga", 0.0, 0.25, 0.1752], ["Ga", 0.25, 0.0, 0.1752], ["Ga", 0.0, 0.75, 0.1752], ["Ga", 0.25, 0.5, 0.1752], ["Ga", 0.5, 0.25, 0.1752], ["Ga", 0.75, 0.0, 0.1752], ["Ga", 0.5, 0.75, 0.1752], ["Ga", 0.75, 0.5, 0.1752], ["As", 0.125, 0.125, 0.1314], ["As", 0.375, 0.375, 0.1314], ["As", 0.125, 0.625, 0.1314], ["As", 0.375, 0.875, 0.1314], ["As", 0.625, 0.125, 0.1314], ["As", 0.875, 0.375, 0.1314], ["As", 0.625, 0.625, 0.1314], ["As", 0.875, 0.875, 0.1314], ["Ga", 0.0037, 0.9976, 0.0892], ["Ga", 0.2462, 0.258, 0.0884], ["Ga", 0.9961, 0.4958, 0.0836], ["Ga", 0.2554, 0.7438, 0.0871], ["Ga", 0.5044, 0.9981, 0.0912], ["Ga", 0.759, 0.2449, 0.0845], ["Ga", 0.5028, 0.5002, 0.0838], ["Ga", 0.7567, 0.7381, 0.0882], ["As", 0.1295, 0.3767, 0.0386], ["As", 0.3736, 0.1219, 0.053], ["As", 0.1323, 0.8758, 0.0474], ["As", 0.3795, 0.6263, 0.0372], ["As", 0.6272, 0.3633, 0.0352], ["As", 0.8924, 0.1189, 0.0412], ["As", 0.634, 0.8738, 0.0509], ["As", 0.8596, 0.6113, 0.0375], ["Ga", 0.063, 0.1971, 0.0002], ["Ga", 0.2617, 0.9989, 0.0047], ["Ga", 0.0032, 0.7502, 0.0087], ["Ga", 0.2635, 0.4901, 0.9907], ["Ga", 0.4764, 0.2395, 0.0029], ["Ga", 0.7716, 0.9715, 0.0055], ["Ga", 0.4889, 0.7939, 0.0046], ["Ga", 0.7192, 0.4911, 0.9822], ["Al", 0.8807, 0.3245, 0.7637], ["Al", 0.663, 0.216, 0.513], ["O", 0.618, 0.6895, 0.5031], ["O", 0.5846, 0.2868, 0.6934], ["Al", 0.7177, 0.8655, 0.636], ["O", 0.0023, 0.8233, 0.7402], ["Al", 0.3178, 0.9208, 0.7882], ["N", 0.4295, 0.6548, 0.6908], ["N", 0.6133, 0.735, 0.6231], ["O", 0.5966, 0.506, 0.6386], ["O", 0.3894, 0.9316, 0.9044], ["Al", 0.3819, 0.5023, 0.7043], ["Al", 0.1528, 0.065, 0.5038], ["Al", 0.1061, 0.8666, 0.8653], ["O", 0.1943, 0.7062, 0.7023], ["O", 0.4018, 0.9239, 0.9871], ["O", 0.9387, 0.6641, 0.6004], ["O", 0.9602, 0.607, 0.6983], ["Al", 0.4733, 0.6663, 0.5214], ["O", 0.4451, 0.1409, 0.9538], ["O", 0.8279, 0.4445, 0.938], ["O", 0.9683, 0.8394, 0.8325], ["N", 0.9887, 0.2769, 0.8699], ["N", 0.8078, 0.064, 0.8333], ["Al", 0.513, 0.1682, 0.5725], ["N", 0.4704, 0.5594, 0.5669], ["N", 0.1335, 0.058, 0.6216], ["N", 0.3662, 0.879, 0.6411], ["Al", 0.3812, 0.7973, 0.8742], ["O", 0.1884, 0.9356, 0.8196], ["N", 0.2337, 0.6479, 0.615], ["Al", 0.4622, 0.4911, 0.7942], ["O", 0.7114, 0.7997, 0.8384], ["Al", 0.3016, 0.2086, 0.9521], ["N", 0.85, 0.9294, 0.6066], ["O", 0.3285, 0.2639, 0.7438], ["Al", 0.2098, 0.6086, 0.8336], ["Al", 0.9106, 0.8065, 0.5733], ["Al", 0.0737, 0.1739, 0.583], ["O", 0.1929, 0.9806, 0.7342], ["Al", 0.7129, 0.188, 0.6914], ["O", 0.7381, 0.577, 0.5681], ["O", 0.5157, 0.8848, 0.7127], ["Al", 0.5437, 0.3656, 0.6467], ["Al", 0.2553, 0.4181, 0.8971], ["O", 0.9882, 0.0509, 0.7777], ["Al", 0.6239, 0.7029, 0.925], ["O", 0.5801, 0.7394, 0.7702], ["O", 0.2951, 0.3449, 0.4678], ["Al", 0.0424, 0.9736, 0.7335], ["O", 0.9906, 0.0343, 0.6856], ["Al", 0.2981, 0.026, 0.6272], ["O", 0.6388, 0.1514, 0.4625], ["O", 0.0168, 0.5782, 0.9007], ["O", 0.119, 0.6601, 0.7911], ["O", 0.9038, 0.4017, 0.5715], ["O", 0.0543, 0.4233, 0.4988], ["Al", 0.1027, 0.0684, 0.8191], ["O", 0.8867, 0.8707, 0.447], ["N", 0.1831, 0.1109, 0.9708], ["Al", 0.4407, 0.5469, 0.9208], ["Al", 0.4455, 0.4214, 0.5349], ["Al", 0.4944, 0.8439, 0.6067], ["Al", 0.492, 0.9923, 0.6729], ["O", 0.1519, 0.2146, 0.707], ["O", 0.082, 0.0429, 0.8745], ["N", 0.7885, 0.3018, 0.4943], ["O", 0.2227, 0.2679, 0.9086], ["O", 0.4857, 0.6809, 0.8932], ["Al", 0.275, 0.1061, 0.7249], ["Al", 0.6001, 0.8576, 0.8038], ["O", 0.6267, 0.0617, 0.6991], ["Al", 0.3464, 0.2079, 0.8003], ["O", 0.6742, 0.0362, 0.9657], ["O", 0.4249, 0.347, 0.8118], ["Al", 0.4625, 0.7569, 0.7356], ["O", 0.3048, 0.681, 0.5259], ["O", 0.1488, 0.1155, 0.4511], ["Al", 0.7251, 0.0598, 0.9144], ["Al", 0.3944, 0.9567, 0.5346], ["Al", 0.7092, 0.4218, 0.8367], ["O", 0.2864, 0.4319, 0.547], ["O", 0.3588, 0.0689, 0.7736], ["O", 0.7878, 0.6989, 0.9236], ["O", 0.1826, 0.4544, 0.8496], ["O", 0.3279, 0.7842, 0.7608], ["Al", 0.7324, 0.6481, 0.8173], ["Al", 0.0772, 0.1586, 0.6647], ["O", 0.8664, 0.5487, 0.499], ["O", 0.3956, 0.0587, 0.5787], ["Al", 0.8305, 0.9109, 0.8481], ["O", 0.0228, 0.9791, 0.493], ["N", 0.274, 0.5432, 0.9345], ["Al", 0.6671, 0.9234, 0.7199], ["O", 0.2442, 0.4903, 0.7309], ["O", 0.1883, 0.2049, 0.8161], ["O", 0.8192, 0.9352, 0.9027], ["O", 0.336, 0.5838, 0.8001], ["Al", 0.0875, 0.1758, 0.9059], ["N", 0.6274, 0.5215, 0.8024], ["N", 0.7831, 0.1982, 0.6413], ["O", 0.1064, 0.6737, 0.9758], ["O", 0.7581, 0.8508, 0.687], ["Al", 0.8444, 0.2063, 0.8522], ["O", 0.5203, 0.2815, 0.5303], ["Al", 0.8199, 0.0677, 0.7783], ["Al", 0.5837, 0.6411, 0.669], ["Al", 0.1709, 0.3462, 0.7385], ["O", 0.5065, 0.2656, 0.6114], ["Al", 0.8989, 0.3961, 0.5164], ["Al", 0.4604, 0.0165, 0.8644], ["O", 0.6936, 0.5968, 0.7042], ["O", 0.5887, 0.9615, 0.6273], ["O", 0.5725, 0.8211, 0.9537], ["O", 0.6306, 0.3266, 0.8667], ["O", 0.3975, 0.3852, 0.6704], ["N", 0.0906, 0.7181, 0.4771], ["Al", 0.0934, 0.7173, 0.6054], ["Al", 0.4847, 0.3033, 0.8606], ["O", 0.0356, 0.8137, 0.9124], ["O", 0.7806, 0.547, 0.86], ["O", 0.4633, 0.5139, 0.4908], ["N", 0.156, 0.1989, 0.5355], ["Al", 0.6028, 0.5952, 0.5933], ["O", 0.2481, 0.9332, 0.5156], ["O", 0.4202, 0.1614, 0.8503], ["Al", 0.8674, 0.5691, 0.9043], ["N", 0.0676, 0.8109, 0.5592], ["O", 0.7931, 0.4254, 0.7345], ["Al", 0.187, 0.7846, 0.5235], ["O", 0.8862, 0.8613, 0.9836], ["O", 0.7941, 0.1979, 0.9063], ["O", 0.5885, 0.5608, 0.9484], ["Al", 0.0411, 0.7312, 0.6967], ["Al", 0.9665, 0.8323, 0.4926], ["O", 0.8531, 0.6602, 0.7864], ["Al", 0.6546, 0.5028, 0.7462], ["Al", 0.8887, 0.3004, 0.6173], ["Al", 0.7898, 0.0949, 0.596], ["O", 0.5853, 0.0279, 0.8955], ["N", 0.2241, 0.7335, 0.8723], ["Al", 0.1923, 0.345, 0.5139], ["N", 0.4511, 0.8924, 0.827], ["O", 0.4687, 0.0252, 0.4963], ["O", 0.041, 0.2725, 0.6298], ["N", 0.3721, 0.1066, 0.6772], ["O", 0.8075, 0.187, 0.7413], ["O", 0.4158, 0.4144, 0.8913], ["Al", 0.8629, 0.5314, 0.5978], ["O", 0.8098, 0.3197, 0.8138], ["N", 0.0392, 0.3532, 0.7724], ["Al", 0.0008, 0.9549, 0.6364], ["O", 0.0, 0.2368, 0.9492], ["O", 0.6654, 0.1256, 0.5594], ["O", 0.4641, 0.8264, 0.5532], ["Al", 0.3011, 0.7318, 0.6593], ["O", 0.9183, 0.1641, 0.5763], ["Al", 0.5029, 0.9808, 0.9452], ["Al", 0.0859, 0.3368, 0.8268], ["Al", 0.4272, 0.2507, 0.6972], ["Al", 0.8962, 0.3101, 0.9201], ["Al", 0.1301, 0.6689, 0.9219], ["Al", 0.8904, 0.8258, 0.9312], ["Al", 0.8367, 0.5259, 0.6934], ["Al", 0.7562, 0.6479, 0.5185], ["O", 0.0517, 0.8119, 0.6495], ["Al", 0.3067, 0.5788, 0.5716], ["O", 0.4972, 0.4749, 0.7406], ["O", 0.847, 0.7771, 0.5245], ["O", 0.7068, 0.9508, 0.7712], ["O", 0.8471, 0.4529, 0.6445], ["Al", 0.2359, 0.6495, 0.7528], ["O", 0.3527, 0.3358, 0.9804], ["Al", 0.9799, 0.7403, 0.7876]]}, "definitions": "The barrier for holes is the channel's valence edge less the insulator's, and that for electrons is the insulator's conduction edge less the channel's. By our own rule, the glass's valence edge passes over one filled level for every 20 anions, which in oxides usually puts it 0.2 to 0.7 eV under the highest, and with nitrogen can put it further. Its conduction edge passes over up to as many empty levels that are spread over fewer than ten atoms.", "run_times": ["r²SCAN and HSE06 on the channel's crystal in our DFT code (8 atoms): 46 s on 16 vCPUs (Intel Xeon).", "melt, quench and vibrations of the glass with PET-MAD, 6 runs (130 atoms): 1,934 to 3,005 s each on 4 vCPUs (AMD EPYC).", "r²SCAN relaxation of the glass in our DFT code, 6 runs (130 atoms): 76 to 394 s each on 16 vCPUs (AMD EPYC, Intel Xeon).", "levels of the glass in our DFT code, once with HSE06 and twice with dielectric-dependent PBE0, 6 runs (130 atoms): 138 to 437 s each on 16 vCPUs (AMD EPYC, Intel Xeon).", "melt and quench of the insulator on the channel with PET-MAD, 10 runs (262 atoms): 598 to 1,761 s each on 16 vCPUs (AMD EPYC, Intel Xeon).", "r²SCAN relaxation of the stack in our DFT code, 10 runs (262 atoms): 193 to 485 s each on 16 vCPUs (Intel Xeon)."]}